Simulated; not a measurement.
{"formula": "Mg2Pt5Sn", "space_group": "Pbam", "property": "orbital make-up of the electronic states", "method": {"name": "r²SCAN, with Löwdin's projections of the states", "program": "our DFT code", "known_error": "In our tests on 61 crystals, our DFT code and VASP agreed within 0.05 eV on a centre and 1 point on a share nine times in ten, but another choice of orbitals often changes a share by 10 to 60% of itself, and typically moves a centre by 0.1 eV, or by 0.3 for an early metal's d and 0.7 for a metal's p."}, "notes": ["Our DFT code projects the states on free atoms' orbitals, made orthogonal by Löwdin's method, and our own script averages over energy, so counts and shares are approximate.", "A shell's centre is the mean energy of the middle 80% of its filled states, over all its element's atoms, and its marks are the means around their 10% and 90% points. Its count includes its share of the bonds, so a formally empty shell has one too.", "Energies are from the Fermi level, and states are counted down to −12 eV, or −17 for Sn 5s and Sn 5p. A shell may have gaps between its marks, so its centre is a mean and needn't be a level. Weight in a distant band can pull a mark far out, and the centre too.", "Densities of states are of both spins, and are converged to about 5%, except beside narrow peaks and in dips. Those at the Fermi level are averaged over about 0.1 eV, so beside a steep edge they take in its tail.", "The rest of the states lies in shells that aren't named, such as most elements' outer s, or in no orbital, as between the atoms. Most metals' empty p shells aren't projected on, so their neighbours' counts and shares take in part of that weight.", "These states are calculated without spin–orbit coupling, which would split Pt 5d and Sn 5p."], "values": {"filled_shells": {"Pt 5d": {"electrons_per_atom": 9.2, "centre_eV": -3.41, "lower_mark_eV": -5.5, "upper_mark_eV": -1.4}, "Sn 5s": {"electrons_per_atom": 1.4, "centre_eV": -8.88, "lower_mark_eV": -10.6, "upper_mark_eV": -3.1}, "Sn 5p": {"electrons_per_atom": 3.0, "centre_eV": -4.61, "lower_mark_eV": -7.3, "upper_mark_eV": -1.1}}, "states_at_the_fermi_level_per_eV_per_atom": 0.13, "mean_states_per_eV_per_atom_in_ranges_from_the_fermi_level": {"−1.5 to 0 eV": 0.52, "−0.3 to 0 eV": 0.17, "0 to 0.3 eV": 0.12, "0 to 1.5 eV": 0.3}, "shares_at_the_fermi_level_percent": {"Pt 5d": 47, "Sn 5p": 15, "Sn 5s": 2, "the rest": 36}, "states_at_the_fermi_level_per_eV_per_atom_of_its_element": {"Pt 5d": 0.1, "Sn 5s": 0.022, "Sn 5p": 0.16}}, "structure": {"cell": {"a": 5.607, "b": 11.052, "c": 4.087}, "sites": [["Mg", "4g", 0.197, 0.1399, 0], ["Pt", "2b", 0, 0, 0.5], ["Pt", "4g", 0.2192, 0.3841, 0], ["Pt", "4h", 0.0435, 0.7462, 0.5], ["Sn", "2d", 0, 0.5, 0.5]], "relaxed_in": "r²SCAN", "starting_structure": "a calculated one from the Alexandria database"}, "ground_state": {"method": "r²SCAN", "program": "our DFT code", "energy_above_hull_meV_per_atom": 0, "magnetic_order": "none"}, "notes_on_the_results": {"notes": ["Within 1.5 eV of the Fermi level the density of states, per eV and atom and averaged over about 0.1 eV, is highest (0.96) at the lower end of that range. Within 1.5 eV of the Fermi level it is lowest (0.12) at +0.15 eV."]}, "run_times": {"this_property": ["Our DFT code, r²SCAN single point with density of states (16 atoms, 252 k-points, 1,152-point k-mesh for the density of states): 52 s on 16 vCPUs (AMD EPYC)."]}}